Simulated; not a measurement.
{"formula": "Ag3Au2Zn3", "space_group": "Pmmm", "property": "plasma frequency and Fermi velocity", "method": {"name": "r²SCAN", "program": "The DFT code and BoltzTraP2 26.3.1", "known_error": "In our tests on 28 metals, its plasma frequencies missed the measured ones by 13% in the median and were mostly too high, most of all in the magnets Fe and FeSn, at 1.7 and 2.6 times the measured."}, "notes": ["BoltzTraP2 interpolated the bands from 1800 irreducible k-points. The sums over the Fermi surface are at 300 K, without spin–orbit coupling. The plasma frequency is Drude's, unscreened. All electrons are taken to have one mean free path λ, which isn't calculated. Correlations that make electrons heavier are left out."], "values": {"plasma_frequency_eV": 8.38, "rms_fermi_velocity_1e5_m_per_s": 12.9, "resistivity_times_mean_free_path_1e-16_ohm_m2": 9.29, "lowest_plasma_frequency_eV": 8.32, "highest_plasma_frequency_eV": 8.44, "resistivity_times_mean_free_path_along_best_axis_1e-16_ohm_m2": 8.95, "resistivity_times_mean_free_path_along_worst_axis_1e-16_ohm_m2": 9.66}, "structure": {"cell": {"a": 4.085, "b": 4.237, "c": 7.417}, "sites": [["Ag", "1a", 0, 0, 0], ["Ag", "2s", 0.5, 0, 0.2626], ["Au", "2r", 0, 0.5, 0.2603], ["Zn", "1c", 0, 0, 0.5], ["Zn", "1f", 0.5, 0.5, 0], ["Zn", "1h", 0.5, 0.5, 0.5]], "relaxed_in": "r²SCAN", "starting_structure": "a calculated one from the Alexandria database"}, "ground_state": {"method": "r²SCAN", "program": "dft", "energy_above_hull_meV_per_atom": 26, "magnetic_order": "none"}, "notes_on_the_results": {"notes": ["The plasma frequency is 8.44 eV along a, 8.36 along c and 8.32 along b, with a root mean square of 8.38. On their own k-mesh, these sums have 0.26 states per eV and atom at the Fermi level.", "The resistivity times λ is 8.95 × 10⁻¹⁶ Ω m² along a, 9.27 along b and 9.66 along c, with a harmonic mean of 9.29."]}, "run_times": {"this_property": ["r²SCAN single point with band energies (8 atoms, 336 k-points, bands at 115 k-points): 16 s on 4 vCPUs (AMD EPYC).", "r²SCAN single point with band energies, 7 runs (8 atoms, 336 k-points): from 7 s (bands at 276 k-points) to 15 s (bands at 900 k-points) on 16 vCPUs (AMD EPYC), summing to 82 s.", "BoltzTraP2, band interpolation and Boltzmann transport, 4 runs (8 atoms, 5 bands): from 9 s (115 irreducible k-points) to 33 s (1,800 irreducible k-points) on 4 vCPUs (AMD EPYC), summing to 66 s.", "Together these used 27 vCPU-minutes."]}}